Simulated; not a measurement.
{"formula": "Sc4AgZn3", "space_group": "P4/mmm", "property": "relaxed structure and formation energy", "method": {"name": "r²SCAN", "program": "dft", "known_error": "On alloys and other crystals with few anions or none in our tests, it missed measured formation enthalpies by 0.05 eV per atom and volumes by 1.5% on average. Its competing phases and elements may have used any of our builds. Put on one zero, their energies agreed within 0.13 meV per atom in nine of ten, but about one magnetic run in fifty ended in another state."}, "notes": ["The hull is built from a list of measured and predicted phases of these elements, in the same method. Most of those were relaxed by a learned potential and then loosely by DFT, which in a few left the potential's cell as it was.", "In our tests the cohesive energies of 22 transition metals missed by 0.4 eV per atom on average, and a compound carries its elements' errors in proportion.", "The states at the Fermi level are averaged over about 0.1 eV.", "A label such as Sc1 counts that element's sites, in the structure's order.", "The formation energy is relative to hcp Sc (ferromagnetic in r²SCAN, unlike the real metal; the moments lower that metal by about 40 meV per Sc atom), fcc Ag and hcp Zn."], "structure": {"cell": {"a": 3.35, "c": 13.418}, "sites": [["Sc", "2g", 0, 0, 0.1309], ["Sc", "2g", 0, 0, 0.377], ["Ag", "1c", 0.5, 0.5, 0], ["Zn", "1d", 0.5, 0.5, 0.5], ["Zn", "2h", 0.5, 0.5, 0.2549]], "relaxed_in": "r²SCAN", "before_relaxation": {"source": "a guess, made by putting other elements into a known structure and scaling its cell", "space_group": "P4/mmm", "cell": {"a": 3.384, "c": 13.595}, "sites": [["Sc", "2g", 0, 0, 0.1181], ["Sc", "2g", 0, 0, 0.3727], ["Ag", "1c", 0.5, 0.5, 0], ["Zn", "1d", 0.5, 0.5, 0.5], ["Zn", "2h", 0.5, 0.5, 0.247]]}}, "values": {"formation_energy_eV_per_atom": -0.373, "energy_above_hull_meV_per_atom": 0, "cohesive_energy_eV_per_atom": 3.3, "band_gap_eV": 0.0, "states_at_fermi_level_per_eV_per_atom": 0.73, "unenhanced_sommerfeld_coefficient_mJ_per_K2_per_mol_of_atoms": 1.73, "density_g_per_cm3": 5.33, "volume_Å3_per_atom": 18.83, "magnetic_order": "none", "dimensions_of_bonding": 3, "is_polar": false, "nearest_neighbours_Å": {"Sc–Zn": 2.88, "Sc–Ag": 2.95}, "neighbours": {"Sc1": "4 Zn at 2.89 Å, 4 Ag at 2.95 Å and 6 Sc (1 at 3.30, 4 at 3.35 and 1 at 3.51 Å)", "Sc2": "8 Zn (4 at 2.88 and 4 at 2.89 Å) and 6 Sc (2 at 3.30 and 4 at 3.35 Å)", "Ag": "8 Sc at 2.95 Å, 4 Ag at 3.35 Å and 2 Zn at 3.42 Å", "Zn1": "8 Sc at 2.89 Å and 6 Zn (2 at 3.29 and 4 at 3.35 Å)", "Zn2": "8 Sc (4 at 2.88 and 4 at 2.89 Å), 5 Zn (1 at 3.29 and 4 at 3.35 Å) and 1 Ag at 3.42 Å"}, "lowest_mixture_of_other_formulas": [{"formula": "Sc5AgZn4", "space_group": "P4/mmm", "share_of_atoms": 0.625, "formation_energy_eV_per_atom": -0.38, "structure_is_from": "Alexandria"}, {"formula": "Sc3AgZn2", "space_group": "P4/mmm", "share_of_atoms": 0.375, "formation_energy_eV_per_atom": -0.363, "structure_is_from": "Alexandria"}], "energy_above_that_mixture_meV_per_atom": 0}, "notes_on_the_results": {"notes": ["DFT reaches this structure both by itself and after a learned potential has taken the relaxation's first steps. No distortion of lower symmetry was looked for, except any that an order of spins or orbitals brings, so the crystal may be unstable against one.", "Another structure of this formula, one from Alexandria in space group R-3m, lies 5 meV per atom above the crystal, which counts as a tie, and has nearly the same volume.", "No lower state came from starting with parallel or opposed spins."]}, "run_times": {"relaxation_and_ground_state": ["The learned potential PET-MAD, first guess at the structure, which DFT may not use (8 atoms): 14 s on 4 vCPUs (AMD EPYC).", "r²SCAN single point, 12 runs: from 9 s (8 atoms, 256 k-points, light settings) to 53 s (16 atoms, 128 k-points, spin-polarised, light settings) on 4 vCPUs (Intel Xeon), summing to 5.0 min.", "r²SCAN relaxation, 2 runs (8 atoms, 5 steps): 21 s (98 k-points) and 24 s (256 k-points) on 4 vCPUs (Intel Xeon).", "r²SCAN single point with band energies (8 atoms, 288 k-points, bands at 162 k-points): 25 s on 4 vCPUs (Intel Xeon).", "Together these used 25 vCPU-minutes."]}}